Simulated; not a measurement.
{"formula": "YRh2Sb2", "space_group": "P4/nmm", "property": "optical response and colour of a metal", "method": {"name": "r²SCAN", "program": "dft", "known_error": "In our tests on 21 metals, its reflectance near 633 nm missed the measured one by 4 percentage points in the median, but by 19 to 28 in copper, TiN and AuAl₂, and in an earlier test by 38 in VN."}, "notes": ["The spectrum is that of independent particles, without local fields or spin–orbit coupling. The free electrons' damping isn't calculated, but taken as 0.1 eV. The transitions between bands are smeared by 0.1 eV, and their lifetimes, which would smooth peaks and dips, are left out.", "A reflectance is a flat surface's at normal incidence, and the colour is that of its mirror reflection in daylight. They and ε are means over polarisations. The film is free-standing and has that mean ε, and the sunlight is AM1.5G. The sphere is far smaller than the wavelength, and a value for a range is a mean over photon energy.", "These are the figures of the magnetic order that is given, and can change much with that order. The plasma energy and colour can be far off if the moments are false.", "The lowest plasmon is taken as the first energy at which ε₁ rises through zero with an ε₂ under 2, or under 5 if that zero is sharp. The strongest peak of energy loss can lie far higher. Over 8 eV ε₁ often grazes zero, so the plasmon can be many eV wide, and another zero could have counted. Its energy hasn't been tested against measurement.", "The remaining notes are on the crystal's structure and ground state.", "The magnetic orders were compared without spin–orbit coupling, which is strong on Rh, and can change which is lowest."], "caution": "The crystal's structure or ground state is in some doubt; see the notes after the results.", "structure": {"origin_choice": 2, "cell": {"a": 4.423, "c": 10.654}, "sites": [["Y", "2c", 0.25, 0.25, 0.2363], ["Rh", "2a", 0.75, 0.25, 0], ["Rh", "2c", 0.25, 0.25, 0.6284], ["Sb", "2b", 0.75, 0.25, 0.5], ["Sb", "2c", 0.25, 0.25, 0.8662]], "relaxed_in": "r²SCAN", "starting_structure": "a calculated one from the Open Quantum Materials Database"}, "values": {"unscreened_plasma_energy_of_free_electrons_eV": 3.94, "least_unscreened_plasma_energy_over_polarisations_eV": 3.67, "polarisation_of_plasmon_and_onset": "none, as they are those of the mean ε", "lowest_plasmon_eV": 17.2, "interband_onset_eV": null, "reflectance_percent": {"450 nm": 41, "550 nm": 43, "633 nm": 49, "650 nm": 51}, "permittivity_at_633_nm": {"ε1": -1.3, "ε2": 13}, "interband_ε2": {"0.5 eV": 51, "0.75 eV": 27, "1 eV": 25, "1.25 eV": 24, "1.5 eV": 18, "2 eV": 12, "3 eV": 11, "5 eV": 8.0}, "plasmonic_quality_−ε1/ε2_at_633_nm": 0.11, "colour_CIELAB": {"L*": 72, "a*": 2, "b*": 2, "C*": 3}, "sunlight_absorbed_by_an_opaque_piece_percent": 47, "daylight_through_a_10_nm_film_percent": 35, "width_of_hyperbolic_range_eV": 0.0, "absorption_of_a_small_sphere_in_water_um2_per_um3": {"400 to 700 nm": 19, "700 to 1350 nm": 6.8}, "mean_interband_ε2_from_800_to_2500_nm": 27}, "ground_state": {"method": "r²SCAN", "program": "dft", "energy_above_hull_meV_per_atom": 94, "magnetic_order": "ferromagnetic", "kind_of_order_is_decided_in_this_method": false}, "notes_on_the_results": {"notes": ["The free electrons' plasma energy is 3.94 eV (4.1 across c and 3.7 along c). The mean ε₁ first rises through zero at 2.04 eV, but with an ε₂ of 12 that is too damped to count as a plasmon. The lowest zero that is sharp, or has little loss, is the plasmon at 17.20 eV.", "The mean ε₂ of the transitions between bands is already over 1 at 0.3 eV, the lowest energy that is looked at, so no onset is given. A clear window, in which it stays under 1 just above the plasmon, is looked for only where the plasmon lies under 5 eV.", "At 633 nm, depending on the polarisation, it reflects 48% across c and 51% along c, a contrast of 4 points by the unrounded values.", "The absorption of a small sphere of it in water has no strong, clear peak between 0.5 and 5 eV, but rises to 48 μm² per μm³ by 5 eV. The sphere's plasmon needs ε₁ near −3.5 and a small ε₂.", "From 5.94 eV to 6.47 eV, ε₁ is negative for one polarisation and positive for another, and that is the widest of several such stretches. But to count as hyperbolic it has to be larger in size than ε₂ in both, and no such range is 0.05 eV wide. Within that stretch it comes nearest at 6.16 eV, where ε is −0.44 + 8.0i across c and 1.0 + 6.4i along c.", "The remaining notes are on the crystal's structure and ground state.", "The magnetic order is undecided, since the lowest states are too close to rank with confidence. DFT often gives a metal weak moments that the real one lacks, so this one's may not be real."]}, "run_times": {"this_property": ["r²SCAN single point with independent-particle optics (10 atoms, 512 k-points, 168 bands, k·p interpolation between the k-points, spin-polarised): 2.3 min on 16 vCPUs (Intel Xeon)."]}}